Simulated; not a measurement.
{"formula": "V2WO6", "space_group": "P4_2/mnm", "property": "band gap", "method": {"name": "HSE06, without phonons or spin–orbit coupling, but for the values that name the coupling", "program": "dft", "known_error": "In our tests on seven magnetic oxides of Ti or V, HSE06's gap was 0.9 to 2.2 eV wider than the measured one."}, "notes": ["HSE06 can hold up moments and open a false gap in a compound that is really a metal, as many with one d electron or a mixed valence are.", "That is with the moments along c, and is only an estimate, since a magnet's band edges may be other states in the two methods.", "The remaining notes are on the crystal's structure and ground state.", "r²SCAN+U can choose the wrong magnetic order, or give one to a crystal that really has none."], "caution": "The crystal's structure or ground state is in some doubt; see the notes after the results.", "values": {"band_gap_eV": 2.2, "gap_type": "indirect", "valence_top_at": "Z", "conduction_bottom_at": "Γ", "least_direct_gap_eV": 2.26, "least_direct_gap_at": "Γ", "band_gap_with_spin_orbit_eV": 2.18, "sizes_of_the_largest_moments_within_atomic_spheres_μB": {"V": 1.52}}, "measured": ["Measured: ordered moment 0.9 μB (for V, neutron powder diffraction)."], "structure": {"cell": {"a": 4.627, "c": 8.962}, "sites": [["V", "4e", 0, 0, 0.3346], ["W", "2a", 0, 0, 0], ["O", "4f", 0.2924, 0.2924, 0], ["O", "8j", 0.3025, 0.3025, 0.3408]], "relaxed_in": "r²SCAN+U (U = 1 eV on V and 3 eV on W)", "starting_structure": "a measured one from the Crystallography Open Database"}, "ground_state": {"method": "r²SCAN+U", "program": "dft", "energy_above_hull_meV_per_atom": 0, "band_gap_eV": 0.98, "band_gap_with_spin_orbit_eV": 0.96, "magnetic_order": "antiferromagnetic"}, "notes_on_the_results": {"notes": ["The gap with spin–orbit coupling is HSE06's, less the 0.02 eV that the coupling takes from the gap in r²SCAN+U on this structure.", "The remaining notes are on the crystal's structure and ground state.", "One compound that might be among its lowest competing phases, W₂₅O₇₃ (from the Materials Project, space group P2/c, with 196 atoms in its primitive cell), went uncalculated, so the energy above the hull may be too low."]}, "run_times": {"this_property": ["HSE06 single point with band energies (18 atoms, 75 k-points, bands at 3 k-points, spin-polarised): 3.1 min on 16 vCPUs (AMD EPYC)."]}}